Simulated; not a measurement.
{"material": "Pm-3m VIr₃(110) on P6₃/mmc Pt₂B(0001)", "family": "joints between two conductors", "design": {"substrate": "Pt2B", "film": "VIr3", "fit": 1}, "method": "One abrupt interface between two stoichiometric slabs in vacuum, at 0 K, with the film strained to the substrate. Indices are on the axes of each space group's standard setting. Each crystal was relaxed beforehand in r²SCAN+rVV10 in VASP. The learned potential PET-MAD ranked its faces and endings, and with D3 chose the arrangement, and but for magnetic metals and some other magnets set the film's thinning and inner displacements and each slab's far face, which DFT holds as they are. r²SCAN+rVV10 in our DFT code (PAW, 480 eV, dipole correction) relaxed up to 6 Å on each side of the interface, and the same atoms of each slab alone, for up to three pairs of endings. The values are those of the pair with the highest work of separation less the cost of its two cuts, which is the potential's less what the bare slabs gain in DFT.", "check_against_measurements": {"summary": "The works were compared with published values for 30 pairs. The 6 pairs of solid elements, whose values rest on estimated surface energies, were 0.27 J/m² off (root mean square), but the 24 of a metal on a carbide, nitride or boride, mostly measured as liquid drops and then raised by 28% (the median by which the solid metals' calculated surface energies exceed their liquids' measured surface tensions), were 1.3 J/m² too high on average, and their differences hardly beat predicting none (1.15 against 1.26 J/m²). The work functions of 41 faces, nearly all of elements, were 0.31 eV off, and 0.11 eV too low on average. Works between other compounds, and the distance, are unchecked. About a fifth of the library was added after this comparison: most of its magnets, ordered alloys and semimetals, every crystal of over 24 atoms, and those with Pr, Nd or a noble gas.", "properties": {"work of separation": {"bar": "missed, with an error in a change of 1.18 J/m², against a bar of 0.45 and 1.44 for predicting no change", "least_change_taken_as_resolved": "1.45 J/m²"}, "contact potential": {"bar": "missed, with an error in a change of 0.41 eV, against a bar of 0.30 and 0.82 for predicting no change", "least_change_taken_as_resolved": "0.45 eV"}}}, "warnings": ["Nothing tests how far the two crystals would react in time, or whether this interface could be grown. Other faces, endings or oxygen contents can give very different values."], "substrate": {"formula": "Pt2B", "space_group": "P6_3/mmc", "lattice_lengths_A": [2.923, 2.923, 10.326], "face": "(0001)", "cells_in_the_ending": 1, "outer_planes_before_relaxing": "Pt, B at 1.4 Å, Pt at 2.8 Å", "on_the_relaxed_bare_face": "each element's outermost atom lies at a depth of 0.0 Å for Pt and 1.4 Å for B", "bare_work_function_eV": 5.41}, "film": {"formula": "VIr3", "space_group": "Pm-3m", "lattice_lengths_A": [3.8, 3.8, 3.8], "face": "(110)", "cells_in_the_ending": 1, "outer_planes_before_relaxing": "Ir₂, VIr at 1.3 Å, Ir₂ at 2.7 Å", "on_the_relaxed_bare_face": "each element's outermost atom lies at a depth of 0.0 Å for Ir and 1.2 Å for V", "note": "The lattice lengths are the unstrained crystal's, and the bare levels the strained film's.", "bare_work_function_eV": 4.81}, "fit": "4 cells of VIr₃(110) on 11 of Pt₂B(0001), with [001] along [5-4-10], in 81.4 Å² and 179 atoms; the film is strained by +3.1% and −3.3% in the plane and +0.1% along its normal", "values": {"work_of_separation_J_per_m2": 4.19, "shortest_distance_across_A": 2.54, "contact_potential_eV": -0.6}, "standard_errors": {"work_of_separation_J_per_m2": 0.12, "contact_potential_eV": 0.21, "shortest_distance_across_A": 0.04}, "definitions": {"work_of_separation_J_per_m2": "The energy to part the interface into two relaxed slabs, with the film still strained.", "shortest_distance_across_A": "The shortest distance between an atom of the substrate and one of the film.", "contact_potential_eV": "The film's work function less the substrate's, on the bare faces that join.", "standard_errors": "Rough allowances for tied endings, a field in a slab, charge in r²SCAN's bands or a semimetal's gap on the k-mesh. They aren't statistical, and leave out the method's own error."}, "search": ["the learned potential PET-MAD, with D3's dispersion, relaxed 32 placings of 2 pairs of endings, and has a work of separation of 3.99 J/m² for this one", "Pt₂B ends, before relaxing and in one cell of its face, in Pt, B at 1.4 Å, Pt at 2.8 Å", "VIr₃ ends, before relaxing and in one cell of its face, in Ir₂, VIr at 1.3 Å, Ir₂ at 2.7 Å"], "other_endings": ["in the same DFT with VIr₃ ending in VIr, Ir₂ at 1.3 Å, VIr at 2.7 Å, which ranks 0.23 J/m² behind: contact potential −1.02 eV and work of separation 3.95 J/m², with a bare work function of 4.39 eV for VIr₃ and V–Pt nearest across (its joined cell's furthest atom, of Pt, moved 0.73 Å)", "another pair of endings ties with the first, in this ranking or in the potential's alone, so its values could have come first"], "bonding": "shortest distance across 2.54 Å (Ir–Pt, the film's atom first); contacts within 1.17 times their covalent radii and 0.7 Å of both atoms' shortest: Ir–Pt 27.0 per nm² at 2.54–3.13 Å, V–Pt 1.2 per nm² at 2.64 Å", "structure": {"cell_A": [[-1.462, 7.595, 0.0], [-10.231, -2.532, 0.0], [0.0, 0.0, 40.32]], "symbols": "Pt B Pt Pt B Pt Pt B Pt Pt B Pt Pt B Pt Pt B Pt Pt B Pt Pt B Pt Pt B Pt Pt B Pt Pt B Pt Pt B Pt Pt B Pt Pt B Pt Pt B Pt Pt B Pt Pt B Pt Pt B Pt Pt B Pt Pt B Pt Pt B Pt Pt B Pt Pt B Pt Pt B Pt Pt B Pt Pt B Pt Pt B Pt Pt B Pt Pt B Pt Pt B Pt Pt B Pt Pt B Pt Pt B Pt V Ir Ir Ir V Ir Ir Ir V Ir Ir Ir V Ir Ir Ir V Ir Ir Ir V Ir Ir Ir V Ir Ir Ir V Ir Ir Ir V Ir Ir Ir V Ir Ir Ir V Ir Ir Ir V Ir Ir Ir V Ir Ir Ir V Ir Ir Ir V Ir Ir Ir V Ir Ir Ir V Ir Ir Ir V Ir Ir Ir V Ir Ir Ir V Ir Ir Ir", "substrate_atoms": 99, "positions_from_the_learned_potential_A": [[-8.77, 1.68, 6.53], [-7.3, 0.84, 7.87], [-8.77, 1.69, 9.32], [-7.31, 0.84, 11.7], [-8.77, 1.69, 13.08], [-7.31, 0.84, 14.47], [-8.75, 1.69, 17.05], [-7.29, 0.77, 18.2], [-8.79, 1.62, 20.41], [-10.23, 4.21, 6.53], [-8.76, 3.37, 7.87], [-10.23, 4.22, 9.32], [-8.77, 3.38, 11.7], [-10.23, 4.22, 13.08], [-8.77, 3.38, 14.47], [-10.23, 4.25, 16.8], [-8.73, 3.42, 18.16], [-10.12, 4.21, 19.56], [-5.84, 1.68, 6.53], [-4.38, 0.84, 7.87], [-5.84, 1.69, 9.32], [-4.38, 0.84, 11.7], [-5.85, 1.69, 13.08], [-4.38, 0.84, 14.47], [-5.84, 1.66, 16.83], [-4.43, 0.79, 18.25], [-5.92, 1.58, 19.62], [-7.31, 4.21, 6.53], [-5.84, 3.37, 7.87], [-7.3, 4.22, 9.32], [-5.85, 3.38, 11.7], [-7.31, 4.22, 13.08], [-5.85, 3.38, 14.47], [-7.24, 4.22, 16.78], [-5.77, 3.31, 18.18], [-7.24, 4.15, 19.49], [-7.31, -0.85, 6.53], [-7.3, 5.91, 7.87], [-7.3, -0.84, 9.32], [-7.31, 5.91, 11.7], [-7.31, -0.84, 13.08], [-7.31, 5.91, 14.47], [-7.29, -0.9, 16.79], [-7.3, 5.9, 18.25], [-7.35, -0.87, 19.53], [-2.92, 1.68, 6.53], [-1.46, 0.84, 7.87], [-2.92, 1.69, 9.32], [-1.46, 0.84, 11.7], [-2.92, 1.69, 13.08], [-1.46, 0.84, 14.47], [-2.96, 1.7, 16.82], [-1.52, 0.87, 18.18], [-2.99, 1.72, 19.56], [-4.38, 4.21, 6.53], [-2.92, 3.37, 7.87], [-4.38, 4.22, 9.32], [-2.92, 3.38, 11.7], [-4.38, 4.22, 13.08], [-2.92, 3.38, 14.47], [-4.33, 4.23, 16.82], [-2.83, 3.39, 18.2], [-4.34, 4.22, 19.54], [-4.38, -0.85, 6.53], [-4.38, 5.91, 7.87], [-4.38, -0.84, 9.32], [-4.38, 5.91, 11.7], [-4.38, -0.84, 13.08], [-4.38, 5.91, 14.47], [-4.37, -0.86, 16.87], [-4.34, 5.94, 18.27], [-4.36, -0.88, 19.66], [-10.23, -0.85, 6.53], [-8.76, -1.69, 7.87], [-10.23, -0.84, 9.32], [-8.77, -1.69, 11.7], [-10.23, -0.84, 13.08], [-8.77, -1.69, 14.47], [-10.26, -0.82, 16.79], [-8.83, -1.67, 18.17], [-10.31, -0.8, 19.51], [-1.46, 4.21, 6.53], [-10.23, 0.84, 7.87], [-1.46, 4.22, 9.32], [-10.23, 0.84, 11.7], [-1.46, 4.22, 13.08], [-10.23, 0.84, 14.47], [-1.43, 4.26, 16.83], [-10.22, 0.88, 18.25], [-1.39, 4.34, 19.6], [-2.92, 6.75, 6.53], [-1.46, 5.91, 7.87], [-2.92, 6.75, 9.32], [-1.46, 5.91, 11.7], [-2.92, 6.75, 13.08], [-1.46, 5.91, 14.47], [-2.92, 6.77, 16.87], [-1.45, 5.99, 18.26], [-2.92, 6.8, 19.69], [-3.66, 2.89, 33.71], [-6.22, 2.26, 33.79], [-2.75, 5.11, 32.66], [-5.3, 4.47, 32.66], [-6.22, 2.26, 31.23], [-3.66, 2.89, 31.25], [-5.31, 4.47, 29.91], [-2.75, 5.11, 29.91], [-3.66, 2.89, 28.56], [-6.22, 2.26, 28.56], [-2.75, 5.11, 27.22], [-5.31, 4.47, 27.22], [-6.22, 2.25, 25.81], [-3.67, 2.89, 25.89], [-5.3, 4.48, 24.56], [-2.74, 5.11, 24.55], [-3.66, 2.89, 23.03], [-6.21, 2.29, 23.23], [-2.83, 5.1, 21.89], [-5.36, 4.45, 21.9], [-8.78, 1.62, 33.71], [-1.11, 3.53, 33.79], [-7.87, 3.84, 32.66], [-10.42, 3.21, 32.66], [-1.11, 3.52, 31.23], [-8.78, 1.63, 31.25], [-10.42, 3.21, 29.91], [-7.87, 3.85, 29.91], [-8.78, 1.63, 28.56], [-1.11, 3.53, 28.56], [-7.87, 3.84, 27.22], [-10.42, 3.21, 27.22], [-1.11, 3.52, 25.81], [-8.78, 1.63, 25.91], [-10.42, 3.2, 24.56], [-7.85, 3.86, 24.57], [-8.78, 1.62, 23.07], [-1.13, 3.5, 23.23], [-7.97, 3.83, 21.92], [-10.47, 3.12, 21.92], [-4.39, 6.69, 33.71], [-6.95, 6.06, 33.79], [-2.02, 1.31, 32.66], [-4.57, 0.68, 32.66], [-6.95, 6.05, 31.23], [-4.4, 6.69, 31.25], [-4.58, 0.68, 29.91], [-2.02, 1.31, 29.91], [-4.4, 6.69, 28.56], [-6.95, 6.06, 28.56], [-2.02, 1.31, 27.22], [-4.58, 0.68, 27.22], [-6.95, 6.06, 25.8], [-4.4, 6.69, 25.9], [-4.58, 0.67, 24.54], [-2.03, 1.3, 24.55], [-4.39, 6.69, 23.03], [-6.96, 6.06, 23.21], [-1.97, 1.32, 21.89], [-4.51, 0.7, 21.89], [-9.51, 5.42, 33.71], [-1.84, 7.32, 33.79], [-7.14, 0.05, 32.66], [-9.69, -0.59, 32.66], [-1.84, 7.32, 31.23], [-9.51, 5.43, 31.25], [-9.69, -0.59, 29.91], [-7.13, 0.05, 29.91], [-9.51, 5.42, 28.56], [-1.84, 7.32, 28.56], [-7.14, 0.04, 27.22], [-9.69, -0.59, 27.22], [-1.84, 7.31, 25.8], [-9.51, 5.42, 25.89], [-9.71, -0.6, 24.57], [-7.14, 0.05, 24.55], [-9.51, 5.41, 23.06], [-1.82, 7.32, 23.21], [-7.09, 0.13, 21.92], [-9.59, -0.59, 21.94]], "relaxed_positions_A": [[-8.77, 1.68, 6.53], [-7.3, 0.84, 7.87], [-8.77, 1.69, 9.32], [-7.31, 0.84, 11.7], [-8.77, 1.69, 13.08], [-7.31, 0.84, 14.47], [-8.75, 1.67, 17.06], [-7.3, 0.75, 18.19], [-8.8, 1.62, 20.41], [-10.23, 4.21, 6.53], [-8.76, 3.37, 7.87], [-10.23, 4.22, 9.32], [-8.77, 3.38, 11.7], [-10.23, 4.22, 13.08], [-8.77, 3.38, 14.47], [-10.24, 4.25, 16.81], [-8.77, 3.41, 18.15], [-10.19, 4.21, 19.57], [-5.84, 1.68, 6.53], [-4.38, 0.84, 7.87], [-5.84, 1.69, 9.32], [-4.38, 0.84, 11.7], [-5.85, 1.69, 13.08], [-4.38, 0.84, 14.47], [-5.86, 1.64, 16.84], [-4.4, 0.78, 18.26], [-5.89, 1.54, 19.63], [-7.31, 4.21, 6.53], [-5.84, 3.37, 7.87], [-7.3, 4.22, 9.32], [-5.85, 3.38, 11.7], [-7.31, 4.22, 13.08], [-5.85, 3.38, 14.47], [-7.24, 4.18, 16.79], [-5.79, 3.29, 18.18], [-7.31, 4.1, 19.49], [-7.31, -0.85, 6.53], [-7.3, 5.91, 7.87], [-7.3, -0.84, 9.32], [-7.31, 5.91, 11.7], [-7.31, -0.84, 13.08], [-7.31, 5.91, 14.47], [-7.28, -0.93, 16.81], [-7.29, 5.85, 18.26], [-7.32, -0.88, 19.56], [-2.92, 1.68, 6.53], [-1.46, 0.84, 7.87], [-2.92, 1.69, 9.32], [-1.46, 0.84, 11.7], [-2.92, 1.69, 13.08], [-1.46, 0.84, 14.47], [-2.99, 1.69, 16.84], [-1.5, 0.89, 18.18], [-2.96, 1.74, 19.58], [-4.38, 4.21, 6.53], [-2.92, 3.37, 7.87], [-4.38, 4.22, 9.32], [-2.92, 3.38, 11.7], [-4.38, 4.22, 13.08], [-2.92, 3.38, 14.47], [-4.33, 4.21, 16.84], [-2.83, 3.39, 18.19], [-4.37, 4.16, 19.57], [-4.38, -0.85, 6.53], [-4.38, 5.91, 7.87], [-4.38, -0.84, 9.32], [-4.38, 5.91, 11.7], [-4.38, -0.84, 13.08], [-4.38, 5.91, 14.47], [-4.37, -0.88, 16.91], [-4.36, 5.89, 18.28], [-4.36, -0.93, 19.71], [-10.23, -0.85, 6.53], [-8.76, -1.69, 7.87], [-10.23, -0.84, 9.32], [-8.77, -1.69, 11.7], [-10.23, -0.84, 13.08], [-8.77, -1.69, 14.47], [-10.28, -0.8, 16.8], [-8.82, -1.67, 18.15], [-10.25, -0.81, 19.51], [-1.46, 4.21, 6.53], [-10.23, 0.84, 7.87], [-1.46, 4.22, 9.32], [-10.23, 0.84, 11.7], [-1.46, 4.22, 13.08], [-10.23, 0.84, 14.47], [-1.43, 4.27, 16.84], [-10.23, 0.88, 18.27], [-1.42, 4.36, 19.62], [-2.92, 6.75, 6.53], [-1.46, 5.91, 7.87], [-2.92, 6.75, 9.32], [-1.46, 5.91, 11.7], [-2.92, 6.75, 13.08], [-1.46, 5.91, 14.47], [-2.95, 6.78, 16.91], [-1.47, 5.98, 18.23], [-2.96, 6.8, 19.73], [-3.66, 2.9, 33.72], [-6.22, 2.27, 33.81], [-2.75, 5.11, 32.68], [-5.3, 4.48, 32.68], [-6.22, 2.26, 31.24], [-3.67, 2.9, 31.26], [-5.31, 4.48, 29.92], [-2.75, 5.12, 29.92], [-3.67, 2.9, 28.58], [-6.22, 2.27, 28.58], [-2.75, 5.11, 27.23], [-5.31, 4.48, 27.23], [-6.22, 2.27, 25.81], [-3.67, 2.9, 25.93], [-5.31, 4.48, 24.58], [-2.74, 5.12, 24.57], [-3.66, 2.9, 23.0], [-6.2, 2.29, 23.26], [-2.8, 5.13, 21.9], [-5.36, 4.5, 21.91], [-8.78, 1.63, 33.72], [-1.11, 3.53, 33.81], [-7.87, 3.85, 32.68], [-10.42, 3.21, 32.68], [-1.11, 3.53, 31.24], [-8.78, 1.63, 31.26], [-10.43, 3.21, 29.92], [-7.87, 3.85, 29.92], [-8.78, 1.63, 28.58], [-1.11, 3.53, 28.58], [-7.87, 3.85, 27.23], [-10.42, 3.21, 27.23], [-1.11, 3.53, 25.81], [-8.78, 1.63, 25.95], [-10.42, 3.19, 24.58], [-7.86, 3.87, 24.59], [-8.78, 1.64, 23.05], [-1.13, 3.51, 23.25], [-7.94, 3.82, 21.94], [-10.45, 3.15, 21.93], [-4.39, 6.69, 33.72], [-6.95, 6.06, 33.81], [-2.02, 1.32, 32.68], [-4.57, 0.68, 32.68], [-6.95, 6.06, 31.24], [-4.4, 6.7, 31.26], [-4.58, 0.68, 29.92], [-2.02, 1.32, 29.92], [-4.4, 6.7, 28.58], [-6.96, 6.06, 28.58], [-2.02, 1.32, 27.23], [-4.58, 0.68, 27.23], [-6.95, 6.07, 25.8], [-4.4, 6.7, 25.93], [-4.59, 0.67, 24.56], [-2.03, 1.32, 24.56], [-4.4, 6.69, 23.04], [-6.97, 6.06, 23.24], [-1.97, 1.29, 21.91], [-4.53, 0.68, 21.9], [-9.51, 5.43, 33.72], [-1.84, 7.33, 33.81], [-7.14, 0.05, 32.68], [-9.69, -0.58, 32.68], [-1.84, 7.33, 31.24], [-9.51, 5.43, 31.26], [-9.69, -0.58, 29.92], [-7.14, 0.05, 29.92], [-9.51, 5.43, 28.58], [-1.84, 7.33, 28.58], [-7.14, 0.05, 27.23], [-9.69, -0.58, 27.23], [-1.84, 7.33, 25.8], [-9.51, 5.43, 25.93], [-9.71, -0.6, 24.59], [-7.14, 0.08, 24.57], [-9.51, 5.42, 23.06], [-1.82, 7.33, 23.24], [-7.11, 0.12, 21.94], [-9.62, -0.57, 21.95]], "largest_force_eV_per_A": 0.036}, "run_times": ["structure search with the learned potential PET-MAD and D3 (179 atoms): 318 s on 16 vCPUs (AMD EPYC).", "r²SCAN+rVV10 relaxation of a slab in our DFT code, 5 runs (80 to 179 atoms): 32 to 1,470 s each on 16 vCPUs (AMD EPYC, Intel Xeon).", "r²SCAN+rVV10 single point of a slab in our DFT code, 2 runs (179 atoms): 284 to 292 s each on 60 vCPUs (AMD EPYC, Intel Xeon).", "r²SCAN+rVV10 single point of a slab in our DFT code, 3 runs (80 to 99 atoms): 64 to 143 s each on 16 vCPUs (AMD EPYC, Intel Xeon)."]}